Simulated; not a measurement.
{"formula": "Ta2O3(SeO4)2", "space_group": "R-3m", "property": "large polarons", "method": {"name": "r²SCAN+rVV10, by Fröhlich's model and Feynman's solution of it, from the band masses, the Born charges and the vibrations at Γ, with the response to a field in r²SCAN", "program": "dft", "known_error": "In our tests on six simple semiconductors and halides, the electrons' coupling lay within 20% of the value that follows from measurements in five (listed by Devreese, arXiv:cond-mat/0004497) and was half of it in CuCl (whose measured phonon we took from memory), and holes, edges of d or f bands and compounds of Pb, Bi or Po weren't tested."}, "notes": ["Spin–orbit coupling is left out. Where an edge is made of the levels of Ta or Se, other than s levels, it can change that carrier's mass severalfold, and the other values change with the mass.", "Masses are in electron masses, at the polar phonons' energy from each band edge, and α is the Fröhlich coupling. The model leaves out short-range forces, which can trap a carrier whatever its α.", "Here k is in the reciprocal vectors of the cell that is given.", "The remaining notes are on the crystal's structure and ground state.", "In a wide-gap oxide of Ti, V, Nb, Ta, Mo or W, the gap in r²SCAN+rVV10 is typically 0 to 15% below the measured edge of absorption, by our tests."], "caution": "Some of these results are doubtful; see the notes after them.", "values": {"electron_frohlich_coupling": null, "electron_polaron_binding_meV": null, "electron_polaron_mass_m_e": null, "hole_frohlich_coupling": null, "hole_polaron_binding_meV": null, "hole_polaron_mass_m_e": null, "mean_longitudinal_polar_phonon_meV": null}, "structure": {"cell": {"a": 5.44, "c": 24.887}, "sites": [["Ta", "6c", 0, 0, 0.1246], ["Se", "6c", 0, 0, 0.3822], ["O", "6c", 0, 0, 0.3184], ["O", "9d", 0.5, 0, 0.5], ["O", "18h", 0.1619, 0.8381, 0.5923]], "relaxed_in": "r²SCAN+rVV10", "starting_structure": "a calculated one, made by putting other elements into a structure from the Materials Project or the Crystallography Open Database and relaxing it with the learned potential PET-OMat"}, "ground_state": {"method": "r²SCAN+rVV10", "program": "dft", "energy_above_hull_meV_per_atom": 37, "magnetic_order": "none"}, "notes_on_the_results": {"notes": ["A vibration at Γ is imaginary, at 61i cm⁻¹, so the crystal would distort. That vibration's kinetic energy is 100% O.", "ε∞ is 3.82. What follows is for the undistorted crystal, and leaves out any vibration that stays imaginary with the long wave's own field. By the others, 1/ε∞ − 1/ε₀, as a mean over directions, is 0.216. The longitudinal polar modes that screen most lie between 30 and 127 meV. One mean stands for them only roughly. Of all this, only ε∞ counts as a value.", "Electrons, at Γ: the conductivity mass is 0.75, and α uses ⟨√m⟩² = 0.94. Summed over the polar modes, α is 3.01, and with a mean phonon of 70 meV the length √(ħ/2mω) is 7.7 Å. The polaron is bound by 218 meV, and its mass is 2.0. With the band's anisotropy, the coupling is taken to add to the polaron's mass as α = 4.08 would in a round band. By direction and band, the masses run from about 0.48 to 5.4 or more, so one mass stands for them only roughly. At 0.38 Å⁻¹ from this edge the band is still within 0.02 eV of it, where even the heaviest fitted mass would put it 0.10 eV away. So the band is flatter along that way than the model takes it to be, or has another valley there, and these carriers' values are rough. None of these numbers for the electrons counts as a value, since the crystal would distort.", "Holes, at the zone-boundary point k = (0, 0, 1.5): the conductivity mass is 4.2, and α uses ⟨√m⟩² = 5.0, over 3 bands. Summed over the polar modes, α is 6.98, and with a mean phonon of 70 meV the length √(ħ/2mω) is 3.3 Å. The polaron is bound by 568 meV, and its mass is 130. With the band's anisotropy, the coupling is taken to add to the polaron's mass as α = 7.92 would in a round band. The bands' mixing, which is left out, would make the polaron heavier. By direction and band, the masses run from about 1.1 to 27 or more, so one mass stands for them only roughly. The polaron's binding and mass are unsure, since so strongly coupled a carrier may well trap itself and hop, which a large polaron's model doesn't describe. None of these numbers for the holes counts as a value, since the crystal would distort."]}, "run_times": {"this_property": ["r²SCAN+rVV10 finite-difference Γ-point phonons with their ground state (15 atoms, 49 k-points): 34 s on 16 vCPUs (AMD EPYC).", "r²SCAN DFPT permittivity and Born charges with their ground state (15 atoms, 49 k-points, further k-points of its own for the field's response): 16 s on 16 vCPUs (AMD EPYC).", "r²SCAN+rVV10 single point with band energies, 2 runs (15 atoms, 49 k-points, bands at 56 k-points): 3 to 5 s each on 16 vCPUs (AMD EPYC).", "Together these used 15 vCPU-minutes."]}}